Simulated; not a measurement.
{"material": "amorphous Si₀.₇In₀.₃O₁.₈₅ on monolayer MoS₂", "family": "amorphous insulators on monolayer channels", "design": {"channel": "MoS2", "host": "Si", "guest": "In", "share": 0.3, "nitrogen": 0}, "what": "one periodic stack of amorphous Si₀.₇In₀.₃O₁.₈₅ and monolayer MoS₂, with two interfaces", "formula": "In14Mo12H8O89S24Si32", "method": "A stack is periodic, with one perfect trigonal prismatic sheet of 12 formula units between the two faces of a film of the insulator. The film was melted and quenched alone by the learned potential PET-MAD, with every mass set to 25 u, and four hydrogens on each face, which extra anions balance (two H₂O in an oxide). Restraints kept it within 21 Å, the anions apart, and each hydrogen on an anion near its face. That potential, with D3's dispersion, laid the sheet on the film and set the stack's height. Then r²SCAN+rVV10 relaxed its atoms for up to about eight steps at Γ, and r²SCAN at one other k-point lined up the sheet and the film's middle by the potentials at their atoms. The insulator's edges are medians over 6 cells of the glass alone, which PET-MAD quenched and r²SCAN relaxed. They are from PBE0 with 1/ε∞ of exact exchange, in one snapshot of PET-MAD's zero-point and 300 K vibrations. The sheet is cut from the 2H crystal, as r²SCAN+rVV10 relaxes that. Its edges are the free sheet's in HSE06, each moved as spin–orbit coupling moves r²SCAN's. The code is our DFT code, but for the crystal, the spin–orbit shifts and the glass's ε∞, which are VASP's.", "check_against_measurements": {"summary": "This method failed its check, against 20 barriers for holes by photoemission on MoS₂ and WS₂ of one or more layers. A change of insulator was 1.31 eV off (root mean square), where 0.5 was allowed and predicting no change gives 1.28. The values were 1.0 eV off, and the worst, one each of TiO₂ and ZnO, 2.5 eV. Three changes of channel on silica were 0.95 eV off, against 0.57. Six conduction edges by internal photoemission were from 0.4 eV too low to 1.4 eV too high. These figures are from before hydrogen was tethered to the anions in the melt. The channel's gap, which the barrier for electrons subtracts, is unchecked, as are the density, the permittivity and the bonds.", "properties": {}}, "caveats": ["The barriers rest on the dipoles of the film's faces, which the potential and the assumed amount of hydrogen set, and the standard errors leave that out. The potential feels no long-range field, and nothing keeps a film unpolarised. So a stack's barriers are for the film's middle, between faces whose own can differ by 2 eV. An insulator that is grown on a sheet may meet it quite differently, and its screening of the sheet's gap isn't included.", "A stack has a gap if r²SCAN gives it over 0.3 eV at its one k-point. The others are averaged in, and the mean is unsound if they are the majority.", "By our own rule, a cell is partly crystallised if its cations' strongest Bragg peak is over half a perfect crystal's. Glassy ones have 0.15 to 0.4 of it, and some lie between.", "The hybrid's gaps of these glasses can miss those of real films by about 2 eV either way. Silica's is 9.9 eV against a measured 8.9 (Afanas'ev and Stesmans, 2000).", "The quick quench leaves defects in some films, such as molecules of water, or silicon with under four anions."], "against_photoemission": "This very pair wasn't compared. In the check's SiO₂ on monolayer MoS₂, the insulator's conduction edge over the channel's valence edge is 1.41 eV above one group's measured value. In the check's SiO₂ on multilayer MoS₂, the insulator's conduction edge over the channel's valence edge is 0.97 eV above one group's measured value. This design may miss by another amount.", "this_stack": {"electron_barrier_ev": 0.334, "hole_barrier_ev": 3.956, "r2scan_gap_at_one_k_point_ev": 1.591}, "mean_of_all_stacks": {"electron_barrier_ev": 0.932, "hole_barrier_ev": 3.357, "percent_with_a_gap": 100.0}, "partly_crystallised": false, "strongest_bragg_peak_of_the_cations": 0.227, "closest_pair_across_without_hydrogen": {"atoms": "S–O", "angstrom": 3.08}, "hydrogens_on_no_anion": 0, "oxygens_with_two_or_more_hydrogens": 2, "silicons_with_under_four_anions": 0, "quench_ps": 14.7, "structure_from_learned_potential": {"lattice_angstrom": [[11.0, 0.0, 0.0], [-5.5, 9.526, 0.0], [0.0, 0.0, 26.473]], "sites_fractional": [["Mo", 0.1746, 0.6797, 0.0521], ["S", 0.8394, 0.3462, 0.9923], ["S", 0.8391, 0.3463, 0.1094], ["Mo", 0.3396, 0.0125, 0.0519], ["S", 0.0087, 0.682, 0.9943], ["S", 0.0062, 0.6801, 0.1104], ["Mo", 0.1734, 0.1798, 0.0516], ["S", 0.8395, 0.8458, 0.9925], ["S", 0.8388, 0.8467, 0.1101], ["Mo", 0.3401, 0.5133, 0.0515], ["S", 0.007, 0.1797, 0.9925], ["S", 0.0055, 0.1805, 0.1097], ["Mo", 0.5061, 0.8451, 0.0512], ["S", 0.1743, 0.514, 0.9928], ["S", 0.1729, 0.5124, 0.1104], ["Mo", 0.5063, 0.3468, 0.052], ["S", 0.1732, 0.013, 0.9931], ["S", 0.1735, 0.0137, 0.1106], ["Mo", 0.6728, 0.6796, 0.0513], ["S", 0.34, 0.3467, 0.993], ["S", 0.339, 0.3468, 0.1104], ["Mo", 0.8393, 0.0122, 0.051], ["S", 0.5062, 0.6788, 0.9924], ["S", 0.5066, 0.6794, 0.1102], ["Mo", 0.6725, 0.1791, 0.0512], ["S", 0.3394, 0.8461, 0.9929], ["S", 0.3408, 0.8465, 0.1106], ["Mo", 0.8388, 0.5128, 0.0514], ["S", 0.5051, 0.1794, 0.9931], ["S", 0.5069, 0.1799, 0.1107], ["Mo", 0.0059, 0.8477, 0.052], ["S", 0.6713, 0.5125, 0.9928], ["S", 0.6745, 0.5147, 0.11], ["Mo", 0.0066, 0.3469, 0.051], ["S", 0.6726, 0.0127, 0.9926], ["S", 0.6728, 0.0125, 0.1096], ["O", 0.8408, 0.313, 0.7822], ["O", 0.4653, 0.8205, 0.7265], ["O", 0.8784, 0.8057, 0.6537], ["O", 0.168, 0.4704, 0.5407], ["O", 0.9099, 0.9016, 0.5609], ["In", 0.5148, 0.4659, 0.6577], ["O", 0.0899, 0.3599, 0.6302], ["O", 0.2774, 0.0036, 0.4238], ["O", 0.2861, 0.584, 0.6844], ["O", 0.6417, 0.7725, 0.4649], ["Si", 0.8325, 0.6141, 0.468], ["In", 0.7349, 0.8792, 0.7171], ["Si", 0.39, 0.4187, 0.3231], ["Si", 0.8549, 0.2326, 0.7295], ["Si", 0.8845, 0.6778, 0.8456], ["Si", 0.4006, 0.5585, 0.8349], ["O", 0.4361, 0.7157, 0.8544], ["Si", 0.8125, 0.1807, 0.3304], ["O", 0.9015, 0.3142, 0.295], ["Si", 0.8016, 0.6444, 0.6339], ["O", 0.7774, 0.1849, 0.2134], ["O", 0.0402, 0.7352, 0.8236], ["Si", 0.6768, 0.1444, 0.4303], ["O", 0.3698, 0.2552, 0.4516], ["O", 0.563, 0.6693, 0.6944], ["O", 0.4867, 0.4401, 0.3714], ["Si", 0.0346, 0.3556, 0.5731], ["In", 0.0902, 0.3576, 0.3907], ["Si", 0.8452, 0.1147, 0.5091], ["O", 0.0229, 0.2743, 0.7325], ["Si", 0.4176, 0.1566, 0.421], ["Si", 0.4232, 0.6571, 0.7215], ["Si", 0.982, 0.6075, 0.373], ["O", 0.5485, 0.7911, 0.5832], ["O", 0.9217, 0.9471, 0.3001], ["O", 0.2516, 0.8345, 0.7641], ["O", 0.0988, 0.7684, 0.3891], ["O", 0.3728, 0.8334, 0.3074], ["O", 0.2286, 0.8121, 0.2252], ["Si", 0.1086, 0.6868, 0.7784], ["Si", 0.5678, 0.8597, 0.834], ["O", 0.7822, 0.9667, 0.633], ["Si", 0.6892, 0.025, 0.2367], ["In", 0.6444, 0.2296, 0.6348], ["O", 0.257, 0.4424, 0.3411], ["O", 0.6672, 0.2922, 0.874], ["O", 0.3594, 0.491, 0.6034], ["O", 0.8813, 0.0088, 0.4787], ["O", 0.6889, 0.3355, 0.2629], ["Si", 0.9207, 0.948, 0.6202], ["In", 0.1148, 0.1413, 0.7127], ["O", 0.9034, 0.6137, 0.5994], ["O", 0.5214, 0.9395, 0.2237], ["Si", 0.8333, 0.4732, 0.5633], ["O", 0.9507, 0.6077, 0.3147], ["O", 0.5697, 0.3221, 0.7613], ["O", 0.9389, 0.4792, 0.2139], ["O", 0.9344, 0.1498, 0.3581], ["Si", 0.6238, 0.8432, 0.415], ["O", 0.1441, 0.2772, 0.4483], ["O", 0.0405, 0.5062, 0.3914], ["Si", 0.3559, 0.1303, 0.3115], ["O", 0.7271, 0.5349, 0.6801], ["O", 0.7412, 0.2169, 0.3765], ["O", 0.7632, 0.9321, 0.2229], ["O", 0.9407, 0.9719, 0.7498], ["In", 0.8036, 0.4717, 0.7412], ["Si", 0.2459, 0.4446, 0.6524], ["O", 0.4237, 0.5543, 0.5047], ["O", 0.5575, 0.1776, 0.4492], ["Si", 0.3064, 0.4542, 0.5439], ["O", 0.6032, 0.9758, 0.4249], ["In", 0.878, 0.968, 0.8258], ["O", 0.2957, 0.3526, 0.6842], ["O", 0.7681, 0.5664, 0.8053], ["O", 0.7034, 0.0446, 0.2989], ["O", 0.9386, 0.1782, 0.8422], ["In", 0.0791, 0.3712, 0.8074], ["In", 0.5145, 0.5469, 0.4347], ["O", 0.456, 0.1806, 0.3613], ["O", 0.1497, 0.5768, 0.8011], ["O", 0.8781, 0.5287, 0.5062], ["O", 0.485, 0.2599, 0.6688], ["O", 0.2544, 0.4181, 0.8496], ["O", 0.8508, 0.5655, 0.8929], ["O", 0.0401, 0.0594, 0.2125], ["O", 0.9071, 0.3826, 0.577], ["O", 0.7108, 0.0364, 0.5447], ["O", 0.6661, 0.8327, 0.7945], ["O", 0.0048, 0.6257, 0.7309], ["O", 0.9775, 0.2057, 0.5459], ["O", 0.6706, 0.5615, 0.4837], ["Si", 0.1495, 0.9299, 0.3835], ["Si", 0.3747, 0.9087, 0.2539], ["Si", 0.8294, 0.3396, 0.2432], ["O", 0.3482, 0.235, 0.8458], ["O", 0.6603, 0.6079, 0.6012], ["O", 0.5757, 0.0253, 0.6278], ["O", 0.2902, 0.1561, 0.7483], ["In", 0.6236, 0.6957, 0.5374], ["Si", 0.2221, 0.2144, 0.4811], ["O", 0.8474, 0.5781, 0.4102], ["Si", 0.4168, 0.9189, 0.756], ["In", 0.3951, 0.6701, 0.3191], ["O", 0.4625, 0.549, 0.2832], ["O", 0.8115, 0.2039, 0.4683], ["Si", 0.9123, 0.9843, 0.3572], ["In", 0.016, 0.6822, 0.2434], ["O", 0.206, 0.9968, 0.328], ["O", 0.4653, 0.0632, 0.7263], ["Si", 0.9662, 0.9349, 0.5018], ["O", 0.4861, 0.7077, 0.3905], ["O", 0.9254, 0.7843, 0.4786], ["O", 0.5082, 0.9605, 0.8093], ["O", 0.6722, 0.367, 0.5784], ["O", 0.7465, 0.0698, 0.7333], ["In", 0.5735, 0.3959, 0.8347], ["Si", 0.444, 0.1991, 0.7273], ["In", 0.7398, 0.1658, 0.8427], ["O", 0.1301, 0.0493, 0.4965], ["O", 0.6813, 0.9707, 0.8739], ["O", 0.3968, 0.5681, 0.7725], ["O", 0.8091, 0.3127, 0.6877], ["Si", 0.6453, 0.9515, 0.5973], ["O", 0.0629, 0.0749, 0.6394], ["O", 0.406, 0.0701, 0.2655], ["O", 0.7558, 0.8863, 0.3777], ["O", 0.9078, 0.7845, 0.2238], ["O", 0.5245, 0.5387, 0.8573], ["O", 0.2702, 0.2949, 0.5352], ["O", 0.3399, 0.2664, 0.2964], ["O", 0.5322, 0.4153, 0.2108], ["Si", 0.9056, 0.9235, 0.2387], ["O", 0.8717, 0.8089, 0.8651], ["O", 0.0265, 0.9732, 0.3925], ["H", 0.4412, 0.334, 0.2166], ["H", 0.0357, 0.1444, 0.2114], ["H", 0.5286, 0.4887, 0.2304], ["H", 0.6387, 0.3703, 0.2419], ["H", 0.3122, 0.1918, 0.8122], ["H", 0.8977, 0.6072, 0.9244], ["H", 0.3042, 0.2943, 0.8522], ["H", 0.7471, 0.3773, 0.8884]]}, "structure_after_r2scan": {"lattice_angstrom": [[11.0, 0.0, 0.0], [-5.5, 9.526, 0.0], [0.0, 0.0, 26.473]], "sites_fractional": [["Mo", 0.1929, 0.7077, 0.0495], ["S", 0.8582, 0.3736, 0.99], ["S", 0.8575, 0.3736, 0.1077], ["Mo", 0.3581, 0.0405, 0.0493], ["S", 0.0266, 0.7092, 0.9915], ["S", 0.0251, 0.7073, 0.1086], ["Mo", 0.192, 0.2076, 0.0492], ["S", 0.8589, 0.875, 0.9902], ["S", 0.858, 0.8746, 0.1081], ["Mo", 0.3585, 0.5411, 0.0489], ["S", 0.0255, 0.208, 0.99], ["S", 0.0251, 0.2084, 0.108], ["Mo", 0.5251, 0.8741, 0.0486], ["S", 0.1921, 0.5414, 0.99], ["S", 0.1921, 0.5408, 0.1084], ["Mo", 0.5251, 0.3744, 0.0495], ["S", 0.1915, 0.0409, 0.9903], ["S", 0.1925, 0.0413, 0.1085], ["Mo", 0.692, 0.7079, 0.049], ["S", 0.3588, 0.3741, 0.9901], ["S", 0.358, 0.3745, 0.1081], ["Mo", 0.8585, 0.0412, 0.0491], ["S", 0.5255, 0.7074, 0.9897], ["S", 0.5252, 0.7078, 0.108], ["Mo", 0.6912, 0.2075, 0.0491], ["S", 0.3583, 0.8742, 0.9899], ["S", 0.3596, 0.8743, 0.1081], ["Mo", 0.8578, 0.5406, 0.0491], ["S", 0.5239, 0.2073, 0.9905], ["S", 0.525, 0.2073, 0.1086], ["Mo", 0.0252, 0.8754, 0.0497], ["S", 0.6906, 0.5404, 0.9903], ["S", 0.6924, 0.5417, 0.1082], ["Mo", 0.0253, 0.3749, 0.049], ["S", 0.6924, 0.0422, 0.9901], ["S", 0.6909, 0.04, 0.1076], ["O", 0.8263, 0.2986, 0.7843], ["O", 0.4674, 0.8195, 0.7227], ["O", 0.8723, 0.7961, 0.6549], ["O", 0.159, 0.4582, 0.5413], ["O", 0.9073, 0.8946, 0.5625], ["In", 0.5065, 0.4585, 0.658], ["O", 0.0807, 0.3511, 0.6309], ["O", 0.276, 0.9956, 0.4248], ["O", 0.2794, 0.5805, 0.6821], ["O", 0.6294, 0.7659, 0.4656], ["Si", 0.8243, 0.6048, 0.4683], ["In", 0.725, 0.8705, 0.7187], ["Si", 0.3845, 0.4079, 0.3231], ["Si", 0.843, 0.2224, 0.7314], ["Si", 0.8838, 0.6766, 0.8447], ["Si", 0.3906, 0.5552, 0.8342], ["O", 0.4262, 0.7103, 0.8558], ["Si", 0.8129, 0.1765, 0.3313], ["O", 0.9082, 0.3102, 0.2967], ["Si", 0.7941, 0.6347, 0.635], ["O", 0.7824, 0.1851, 0.2148], ["O", 0.033, 0.749, 0.8158], ["Si", 0.6751, 0.1386, 0.4299], ["O", 0.3659, 0.2458, 0.4527], ["O", 0.5543, 0.6567, 0.6964], ["O", 0.4779, 0.4281, 0.3724], ["Si", 0.0252, 0.3445, 0.5737], ["In", 0.0882, 0.3521, 0.3906], ["Si", 0.8379, 0.1029, 0.5099], ["O", 0.012, 0.2669, 0.7349], ["Si", 0.4153, 0.149, 0.4216], ["Si", 0.4146, 0.6527, 0.7199], ["Si", 0.9792, 0.6007, 0.3746], ["O", 0.539, 0.7785, 0.5846], ["O", 0.9231, 0.9452, 0.3008], ["O", 0.2461, 0.8115, 0.7598], ["O", 0.0937, 0.7605, 0.3924], ["O", 0.3785, 0.8296, 0.307], ["O", 0.2322, 0.8089, 0.2255], ["Si", 0.0965, 0.6777, 0.7775], ["Si", 0.5565, 0.8548, 0.835], ["O", 0.7727, 0.9541, 0.6336], ["Si", 0.693, 0.0245, 0.2369], ["In", 0.6319, 0.2176, 0.6369], ["O", 0.2531, 0.4357, 0.3405], ["O", 0.6722, 0.3015, 0.8771], ["O", 0.3502, 0.4785, 0.6037], ["O", 0.8754, 0.998, 0.4797], ["O", 0.6981, 0.3361, 0.2663], ["Si", 0.9136, 0.9387, 0.6217], ["In", 0.1043, 0.1356, 0.7153], ["O", 0.8944, 0.6013, 0.6007], ["O", 0.5259, 0.9389, 0.2234], ["Si", 0.8226, 0.4614, 0.5644], ["O", 0.9559, 0.6054, 0.3158], ["O", 0.5603, 0.3127, 0.7631], ["O", 0.9479, 0.4786, 0.2165], ["O", 0.9304, 0.1416, 0.3605], ["Si", 0.6206, 0.8361, 0.414], ["O", 0.1417, 0.2711, 0.449], ["O", 0.0353, 0.4985, 0.3946], ["Si", 0.3533, 0.1209, 0.3121], ["O", 0.7182, 0.5268, 0.6817], ["O", 0.7426, 0.2159, 0.377], ["O", 0.7668, 0.9317, 0.2232], ["O", 0.9303, 0.9653, 0.7521], ["In", 0.7926, 0.4602, 0.7427], ["Si", 0.2373, 0.4368, 0.6526], ["O", 0.415, 0.5431, 0.505], ["O", 0.5556, 0.1705, 0.4498], ["Si", 0.2977, 0.4422, 0.5441], ["O", 0.6027, 0.971, 0.422], ["In", 0.867, 0.9596, 0.8284], ["O", 0.286, 0.3471, 0.6862], ["O", 0.763, 0.5578, 0.8071], ["O", 0.7039, 0.0417, 0.2995], ["O", 0.932, 0.1709, 0.8449], ["In", 0.068, 0.3647, 0.8096], ["In", 0.5056, 0.5405, 0.4341], ["O", 0.4534, 0.1719, 0.3621], ["O", 0.1188, 0.5659, 0.8093], ["O", 0.8651, 0.5169, 0.5072], ["O", 0.4747, 0.253, 0.6703], ["O", 0.2471, 0.4123, 0.8491], ["O", 0.8757, 0.5699, 0.8904], ["O", 0.0437, 0.0612, 0.2142], ["O", 0.8969, 0.3704, 0.5769], ["O", 0.7023, 0.0219, 0.5449], ["O", 0.6569, 0.8273, 0.7963], ["O", 0.9953, 0.608, 0.7297], ["O", 0.9687, 0.1933, 0.5476], ["O", 0.6624, 0.5553, 0.4831], ["Si", 0.1478, 0.9221, 0.3846], ["Si", 0.379, 0.9055, 0.2537], ["Si", 0.8369, 0.3389, 0.2451], ["O", 0.3436, 0.2297, 0.849], ["O", 0.6541, 0.6003, 0.6018], ["O", 0.5667, 0.0147, 0.6277], ["O", 0.2806, 0.1503, 0.7503], ["In", 0.6152, 0.6864, 0.5374], ["Si", 0.2175, 0.205, 0.4813], ["O", 0.8419, 0.5703, 0.4107], ["Si", 0.4107, 0.9096, 0.7539], ["In", 0.3947, 0.6618, 0.3161], ["O", 0.4594, 0.5368, 0.2826], ["O", 0.8062, 0.1936, 0.4694], ["Si", 0.9116, 0.9781, 0.358], ["In", 0.0197, 0.6815, 0.2438], ["O", 0.2053, 0.9841, 0.3286], ["O", 0.4523, 0.0544, 0.7257], ["Si", 0.9614, 0.9257, 0.503], ["O", 0.485, 0.7014, 0.3881], ["O", 0.9185, 0.7742, 0.4803], ["O", 0.4952, 0.9496, 0.8079], ["O", 0.6618, 0.3562, 0.5804], ["O", 0.7355, 0.0598, 0.7314], ["In", 0.5672, 0.3905, 0.8366], ["Si", 0.4333, 0.1916, 0.7287], ["In", 0.7396, 0.168, 0.8502], ["O", 0.1249, 0.0398, 0.4968], ["O", 0.6681, 0.9665, 0.8751], ["O", 0.3755, 0.5693, 0.7724], ["O", 0.7976, 0.3036, 0.6896], ["Si", 0.6363, 0.9396, 0.5979], ["O", 0.053, 0.0671, 0.6423], ["O", 0.4084, 0.0657, 0.2663], ["O", 0.7564, 0.8753, 0.3791], ["O", 0.9118, 0.7841, 0.2254], ["O", 0.5195, 0.5381, 0.8524], ["O", 0.2635, 0.2835, 0.536], ["O", 0.3328, 0.2543, 0.2977], ["O", 0.5363, 0.4028, 0.2109], ["Si", 0.9091, 0.9237, 0.2391], ["O", 0.8609, 0.7994, 0.8666], ["O", 0.0279, 0.9695, 0.3932], ["H", 0.4451, 0.3192, 0.2117], ["H", 0.0287, 0.1344, 0.2014], ["H", 0.5232, 0.4718, 0.2297], ["H", 0.6422, 0.3624, 0.2446], ["H", 0.3056, 0.1837, 0.8161], ["H", 0.932, 0.614, 0.9203], ["H", 0.2988, 0.2883, 0.8552], ["H", 0.7549, 0.3893, 0.8894]]}, "definitions": "The barrier for holes is the channel's valence edge less the insulator's, and that for electrons is the insulator's conduction edge less the channel's. By our own rule, the glass's valence edge passes over one filled level for every 20 anions, which in oxides usually puts it 0.2 to 0.7 eV under the highest, and with nitrogen can put it further. Its conduction edge passes over up to as many empty levels that are spread over fewer than ten atoms.", "run_times": ["r²SCAN and HSE06 on the channel in our DFT code, 2 runs (3 to 12 atoms): 8 to 30 s each on 16 vCPUs (AMD EPYC, Intel Xeon).", "melt, quench and vibrations of the glass with PET-MAD, 6 runs (114 atoms): 982 to 2,433 s each on 4 vCPUs (AMD EPYC, Intel Xeon).", "r²SCAN relaxation of the glass in our DFT code, 6 runs (114 atoms): 169 to 871 s each on 16 vCPUs (AMD EPYC).", "levels of the glass in our DFT code, once with HSE06 and twice with dielectric-dependent PBE0, 6 runs (114 atoms): 224 to 429 s each on 16 vCPUs (AMD EPYC, Intel Xeon).", "melt and quench of the film with PET-MAD, 16 runs (143 atoms): 878 to 2,647 s each on 4 vCPUs (AMD EPYC, Intel Xeon).", "relaxation of the sheet on the film with PET-MAD and D3, 16 runs (179 atoms): 324 to 629 s each on 4 vCPUs (AMD EPYC).", "r²SCAN+rVV10 relaxation of the stack in our DFT code, 16 runs (179 atoms): 56 to 141 s each on 16 vCPUs (AMD EPYC, Intel Xeon)."]}